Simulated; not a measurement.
{"formula": "Rb2NaAl6F21", "space_group": "C2", "property": "Pockels effect", "method": {"name": "r²SCAN perturbation theory for χ⁽²⁾, the Raman tensors, the Born charges and the vibrations at Γ, in a clamped cell at 0 K and at low optical frequency", "program": "The DFT code, with our own scripts for combining those by Veithen, Gonze and Ghosez's formula", "known_error": "In our tests of χ⁽²⁾, from which the electrons' part follows, on 17 crystals with gaps over 1.5 eV in r²SCAN, a main entry was typically 15% from the one measured with infrared light and at worst 3 times it, in NaNO₂, and small entries were far rougher."}, "notes": ["The electrons' response keeps r²SCAN's own gap, which is about 8.2 eV on its k-mesh, though a mesh can miss the band edges. The electrons' part of r doesn't rest on the vibrations, and is given for its own best directions.", "Here x lies along a, and z is normal to a and b.", "The remaining notes are on the crystal's structure and ground state.", "The gap of a halide in r²SCAN is typically 25 to 35% too narrow, by our tests."], "structure": {"cell": {"a": 12.044, "b": 6.975, "c": 10.149, "beta": 113.2}, "sites": [["Rb", "4c", 0.1368, 0, 0.9067], ["Na", "2a", 0, 0.4787, 0], ["Al", "4c", 0.0635, 0.4651, 0.6909], ["Al", "4c", 0.1867, 0.2154, 0.31], ["Al", "4c", 0.1867, 0.716, 0.307], ["F", "2b", 0, 0.5127, 0.5], ["F", "4c", 0.0347, 0.6489, 0.2861], ["F", "4c", 0.0526, 0.2839, 0.3397], ["F", "4c", 0.1075, 0.2239, 0.1252], ["F", "4c", 0.1231, 0.4222, 0.8757], ["F", "4c", 0.1402, 0.717, 0.12], ["F", "4c", 0.1454, 0.9647, 0.3118], ["F", "4c", 0.1603, 0.2833, 0.6641], ["F", "4c", 0.1754, 0.6495, 0.712], ["F", "4c", 0.2308, 0.4656, 0.3133], ["F", "4c", 0.2305, 0.7045, 0.4989]], "relaxed_in": "r²SCAN", "starting_structure": "a measured one from the Crystallography Open Database"}, "values": {"largest_r_pm_per_V": null, "largest_n3r_pm_per_V": null, "largest_n3r_over_the_permittivity_along_the_field_pm_per_V": null, "largest_electrons_part_pm_per_V": 0.06, "refractive_indices_for_light_polarised": {"at θ = 4° from z and φ = 0° from x": 1.364, "at θ = 86° from z and φ = 180° from x": 1.369, "along b": 1.37}}, "ground_state": {"method": "r²SCAN", "program": "dft", "energy_above_hull_meV_per_atom": 1, "magnetic_order": "none"}, "notes_on_the_results": {"notes": ["No r is given. A polar vibration, at 26i cm⁻¹, is too near zero to tell whether the crystal would distort, since for such a vibration a real frequency under 28 cm⁻¹ can't be told from an imaginary one. That vibration's kinetic energy is 84% F and 15% Rb."]}, "run_times": {"this_property": ["r²SCAN DFPT Raman tensors and χ⁽²⁾ with their ground state (30 atoms, 18 k-points, further k-points of its own for the field's response): 26 s on 16 vCPUs (AMD EPYC).", "r²SCAN DFPT Γ-point phonons, permittivity and Born charges with their ground state (30 atoms, 24 k-points, further k-points of its own for the field's response): 72 s on 16 vCPUs (AMD EPYC).", "Together these used 26 vCPU-minutes."]}}